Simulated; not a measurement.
{"formula": "LaCuH4", "space_group": "P2_1/m", "property": "relaxed structure and formation energy", "method": {"name": "r²SCAN", "program": "dft", "known_error": "On compounds other than oxides and halides in our tests, it missed measured formation enthalpies by 0.06 eV per atom and volumes by 1.6% on average. Its competing phases and elements may have used any of our builds. Put on one zero, their energies agreed within 0.13 meV per atom in nine of ten, but about one magnetic run in fifty ended in another state."}, "notes": ["A learned potential took the relaxation's first steps, and DFT finished it. No distortion of lower symmetry was looked for, except any that an order of spins or orbitals brings, so the crystal may be unstable against one.", "The hull is built from a list of measured and predicted phases of these elements, in the same method. Most of those were relaxed by a learned potential and then loosely by DFT, which in a few left the potential's cell as it was.", "In our tests the cohesive energies of 22 transition metals missed by 0.4 eV per atom on average, and a compound carries its elements' errors in proportion.", "The states at the Fermi level are averaged over about 0.1 eV.", "The formation energy leaves out zero-point energy, which matters with so much hydrogen.", "A label such as H1 counts that element's sites, in the structure's order.", "The formation energy is relative to double hcp La, fcc Cu and H₂ molecules.", "Our list of phases has no other structure of this formula, so none was compared."], "structure": {"cell": {"a": 3.987, "b": 4.978, "c": 6.337, "beta": 107.2}, "sites": [["La", "2e", 0.3599, 0.25, 0.7317], ["Cu", "2e", 0.1466, 0.25, 0.1856], ["H", "2a", 0, 0, 0], ["H", "2e", 0.5605, 0.25, 0.1683], ["H", "4f", 0.1906, 0.0043, 0.3828]], "relaxed_in": "r²SCAN", "before_relaxation": {"source": "a calculated one from the Alexandria database", "space_group": "P2_1/m", "cell": {"a": 3.977, "b": 4.99, "c": 6.326, "beta": 106.97}, "sites": [["La", "2e", 0.3602, 0.25, 0.7335], ["Cu", "2e", 0.143, 0.25, 0.1895], ["H", "2a", 0, 0, 0], ["H", "2e", 0.5631, 0.25, 0.1678], ["H", "4f", 0.1918, 0.0003, 0.3856]]}}, "values": {"formation_energy_eV_per_atom": -0.445, "energy_above_hull_meV_per_atom": 11, "cohesive_energy_eV_per_atom": 3.31, "band_gap_eV": 0.0, "states_at_fermi_level_per_eV_per_atom": 0.04, "unenhanced_sommerfeld_coefficient_mJ_per_K2_per_mol_of_atoms": 0.11, "density_g_per_cm3": 5.71, "volume_Å3_per_atom": 10.01, "magnetic_order": "none", "dimensions_of_bonding": 3, "is_polar": false, "nearest_neighbours_Å": {"Cu–H": 1.69, "La–H": 2.44}, "neighbours": {"La": "13 H at 2.44 to 2.90 Å and 6 Cu at 3.12 to 3.34 Å", "Cu": "6 H (3 at 1.69, 2 at 1.72 and 1 at 2.31 Å) and 6 La at 3.12 to 3.34 Å", "H1": "2 Cu at 1.69 Å (180° apart) and 4 La (2 at 2.82 and 2 at 2.90 Å)", "H2": "2 Cu at 1.69 and 2.31 Å (174° apart) and 3 La (2 at 2.56 and 1 at 2.64 Å)", "H3": "1 Cu at 1.72 Å and 3 La (1 at 2.44, 1 at 2.45 and 1 at 2.47 Å)"}, "shortest_distances_of_other_pairs_Å": {"Cu–Cu": 3.39, "La–La": 3.99}, "lowest_mixture_of_other_formulas": [{"formula": "LaH3", "space_group": "P6_3cm", "share_of_atoms": 0.667, "formation_energy_eV_per_atom": -0.683, "structure_is_by_analogy": true}, {"formula": "Cu", "share_of_atoms": 0.167}, {"formula": "H2", "share_of_atoms": 0.167}], "energy_above_that_mixture_meV_per_atom": 11}, "notes_on_the_results": {"notes": ["Through its 13 H, La shares faces with 4 La and 6 Cu, edges with 4 La and 1 Cu, and corners with 6 La. Through its 6 H, Cu shares faces with 6 La, an edge with 1 La, and corners with 4 Cu (Cu–H–Cu 174 to 180°).", "The relaxed crystal is itself among the listed phases, one from Alexandria.", "No lower state came from starting with parallel spins.", "It has no gap, as the valence and conduction bands overlap, by at least 0.34 eV."]}, "run_times": {"relaxation_and_ground_state": ["The learned potential PET-MAD, first guess at the structure, which DFT may not use (12 atoms): 14 s on 4 vCPUs (AMD EPYC).", "r²SCAN single point, 2 runs (12 atoms): 11 s (270 k-points, light settings) and 16 s (72 k-points, spin-polarised) on 4 vCPUs (Intel Xeon).", "r²SCAN single point, 3 runs (12 atoms): from 7 s to 10 s (both of those: 270 k-points, spin-polarised, light settings) on 16 vCPUs (Intel Xeon), summing to 25 s.", "r²SCAN relaxation (12 atoms, 320 k-points, 9 steps): 28 s on 16 vCPUs (Intel Xeon).", "r²SCAN single point with band energies, 2 runs (12 atoms, 360 k-points): 10 s (bands at 514 k-points) and 17 s (bands at 1,638 k-points) on 16 vCPUs (Intel Xeon).", "r²SCAN single point with band energies, 2 runs (12 atoms, 360 k-points, bands at 15 k-points): 13 to 16 s each on 4 vCPUs (Intel Xeon).", "Together these used 26 vCPU-minutes."]}}